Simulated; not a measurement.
{"conductor": "MoP (WC type)", "boundary": "(11-25) twin boundary", "disorientation_deg": 73, "series": ["The resistance of grain boundaries in MoP (WC type): twins by 180° on planes through [1-100]", "The resistance of the (11-25) twin boundary in WC type conductors"], "method": "Landauer transmission at zero bias between two semi-infinite perfect crystals, from plane-wave PAW DFT in our DFT code, in r²SCAN, PBEsol and LAK (the meta-GGA of Lebeda, Aschebrock and Kümmel), all on one structure. The junction's potential comes from a slab of 164 atoms, with about 15 Å or more of each crystal, k-points that span 57 Å or more, Fermi–Dirac occupations at 300 K and no search for lower electronic states. Each crystal's potential comes from a bulk run of its own. The plane waves fade out smoothly around 450 eV in r²SCAN, 300 eV in PBEsol and 570 eV in LAK. The conductance per area, G, is averaged over the electrons' energies at 300 K, with the atoms at rest, and is summed over 267 inequivalent k-points in r²SCAN, which the program refined. With G₁ and G₂ the perfect crystals' ballistic conductances, the specific resistance is 1/G − (1/G₁ + 1/G₂)/2, a formula that takes the arriving electrons' directions to be randomised. 1 fΩ m² is 10⁻¹⁵ Ω m². In r²SCAN, PBEsol and LAK we left out the program's second self-consistent run, at 300 K and on refined k-points.", "structure_found_by": "The clean boundary is flat, ordered and at 0 K. 1,821 trials on interatomic potentials, ranked by the learned potential PET-MAD, proposed its forms, at the crystal's own composition. r²SCAN relaxed the best in a periodic bicrystal, whose boundaries are about 13 Å apart, and this is the lowest that ended soundly, or the simplest that ties with it. It was then set between two perfect crystals at r²SCAN's lattice, which were held at the offset of that bicrystal's grains, and r²SCAN relaxed the 19 Å between them again, in a slab with about 7 Å or more of each.", "tests": "On 15 ordered grain boundaries in 11 conductors, 25 Å of each crystal in the slab changed the resistance by at most 0.5%. Relaxing a region about 10 Å thicker around each of those boundaries changed its resistance by at most 2%. As a second code, SIESTA with TBtrans repeated 200 of our smaller ordered boundaries in PBEsol, on the same structures and by the same formula. Of those, 95 had a guest, and 183 were drawn at random. It gave no result on 2 more. Our DFT code's whole resistance differed from SIESTA's by a median 1.3%, and by at most 20%.", "lab_check": "We found no usable measurement of the resistance of a boundary or fault in such a compound. On elemental metals' clean boundaries this method missed its lab check, as in earlier studies, since real polycrystals resisted up to several times as much.", "doubts": ["Some of these results are doubtful; see the notes after them."], "results": {"r²SCAN": {"specific_resistance_fOhm_m2": 1.84, "conductance_per_fOhm_m2": 0.3114, "perfect_crystal's_ballistic_conductance_per_fOhm_m2": 0.728, "percent_of_channels_reflected": 57.2, "program's_estimate_of_the_k_sum's_error_in_the_conductance_percent": 0.8}, "PBEsol": {"specific_resistance_fOhm_m2": 1.78, "conductance_per_fOhm_m2": 0.3201, "perfect_crystal's_ballistic_conductance_per_fOhm_m2": 0.744, "percent_of_channels_reflected": 57.0, "program's_estimate_of_the_k_sum's_error_in_the_conductance_percent": 0.8}, "LAK": {"specific_resistance_fOhm_m2": 1.89, "conductance_per_fOhm_m2": 0.3041, "perfect_crystal's_ballistic_conductance_per_fOhm_m2": 0.714, "percent_of_channels_reflected": 57.4, "program's_estimate_of_the_k_sum's_error_in_the_conductance_percent": 0.8}}, "range_across_methods_as_percent_of_their_mean": 5.9, "resistivity_that_one_such_boundary_across_a_line_every_10_nm_would_add_uOhm_cm": {"r²SCAN": 18.4, "PBEsol": 17.8, "LAK": 18.9}, "copper_calculated_likewise": {"boundary": "Σ5 (210)[001] symmetric tilt boundary", "specific_resistance_fOhm_m2": {"r²SCAN": 0.142, "PBEsol": 0.14, "LAK": 0.146}, "this_boundary's_over_that": {"r²SCAN": 13, "PBEsol": 13, "LAK": 13}}, "the_boundary": {"about": "In r²SCAN, for the clean boundary in the periodic bicrystal. A bond joins unlike atoms within 3.07 Å. An atom is disturbed if its neighbours lie, as a root mean square, over a tenth of the shortest bond from their places in either grain.", "lattice_constants_A": [3.235, 3.235, 3.181], "energy_J_m2": 2.086, "excess_volume_A3_per_A2": 0.41, "repeat's_area_A2": 48.7, "the_boundary's_plane_is": "no mirror or glide plane", "disturbed_atoms_per_nm2": 39.0, "net_bonds_missing_per_nm2": 12.3, "shortest_distances_A": {"bicrystal": {"Mo–Mo": 2.6, "Mo–P": 2.32, "P–P": 2.85}, "bulk": {"Mo–Mo": 3.18, "Mo–P": 2.45, "P–P": 3.18}}}, "its_electrons": {"method": "r²SCAN", "percent_reflected_at_0.15_eV_below_the_Fermi_level_at_it_and_0.15_eV_above": [58, 57, 57], "least_and_most_Bader_charge_e": {"between_the_crystals": {"Mo": [0.66, 0.84], "P": [-0.88, -0.69]}, "in_the_lower_crystal": {"P": -0.81, "Mo": 0.81}}}, "structure": {"repeat_in_the_plane_A": [[5.6036, 0.0, 0.0], [-2.8018, 8.6913, 0.0]], "lower_crystal": {"fills_the_heights_below_A": 3.461, "vectors_A": [[5.6036, 0.0, 0.0], [2.8018, 8.6913, 0.0], [2.8018, 1.5054, 0.5921]], "atoms_A": [["Mo", 2.97, 7.004, 6.57], ["P", 2.036, 7.927, 8.642]]}, "atoms_between_A": [["Mo", -2.632, 8.169, 3.612], ["P", -0.767, 4.573, 3.903], ["Mo", 2.97, 0.979, 4.206], ["P", 2.034, 6.08, 4.498], ["Mo", 0.167, 2.485, 4.791], ["P", -0.762, 7.584, 5.1], ["Mo", 2.967, 3.989, 5.384], ["P", 4.844, 0.396, 5.692], ["Mo", 0.166, 5.487, 5.984], ["P", 2.033, 1.9, 6.283], ["Mo", 2.976, 6.995, 6.557], ["P", -0.778, 3.394, 6.863], ["Mo", 0.18, 8.504, 7.174], ["P", 2.029, 4.905, 7.458], ["Mo", 0.158, 1.336, 7.757], ["P", -0.758, 6.413, 8.046], ["Mo", 2.973, 2.829, 8.35], ["P", 2.078, 7.92, 8.643], ["Mo", 0.14, 4.293, 8.953], ["P", 2.046, 0.76, 9.242], ["Mo", 2.989, 5.821, 9.488], ["P", 4.794, 2.172, 9.909], ["Mo", 0.183, 7.361, 10.119], ["P", 1.953, 3.71, 10.43], ["Mo", 0.245, 0.14, 10.674], ["P", -0.71, 5.321, 10.968], ["Mo", 2.91, 1.771, 11.358], ["P", 2.043, 6.828, 11.553], ["Mo", -0.038, 2.851, 12.105], ["P", -0.72, 8.336, 12.261], ["Mo", 3.106, 4.691, 12.3], ["P", 0.815, 4.722, 13.303], ["Mo", 2.775, 7.934, 13.561], ["P", 3.541, 2.721, 13.6], ["Mo", -0.276, 6.654, 14.137], ["P", 0.781, 1.51, 14.201], ["Mo", 2.619, 4.992, 14.835], ["P", 0.793, 8.64, 14.937], ["Mo", -0.18, 3.545, 15.237], ["P", -2.063, 7.077, 15.616], ["Mo", 2.639, 2.002, 15.795], ["P", 0.747, 5.634, 16.204], ["Mo", -0.173, 0.545, 16.421], ["P", 3.597, 4.059, 16.775], ["Mo", -0.165, 7.717, 17.053], ["P", 0.763, 2.615, 17.3], ["Mo", 2.633, 6.19, 17.684], ["P", 3.584, 1.091, 17.907], ["Mo", -0.173, 4.685, 18.251], ["P", -2.045, 8.299, 18.513], ["Mo", 2.635, 3.169, 18.815], ["P", 0.757, 6.79, 19.129], ["Mo", -0.165, 1.693, 19.406], ["P", 3.568, 5.271, 19.729], ["Mo", 2.633, 0.188, 20.001], ["P", 0.769, 3.768, 20.307], ["Mo", 2.635, 7.374, 20.606], ["P", 3.573, 2.261, 20.896], ["Mo", -0.168, 5.86, 21.197], ["P", 0.765, 0.768, 21.487], ["Mo", 2.634, 4.349, 21.781], ["P", 0.764, 7.954, 22.083]], "upper_crystal": {"fills_the_heights_above_A": 22.23, "vectors_A": [[-5.6036, 0.0, 0.0], [-2.8018, -8.6913, 0.0], [-2.8018, -1.5054, 0.5921]], "atoms_A": [["Mo", -0.168, 1.687, 19.417], ["P", 0.766, 0.764, 21.49]]}}, "notes_on_the_results": {"doubts": ["In the transmission's longer slab r²SCAN leaves a force of 0.11 eV/Å on a relaxed atom."]}, "run_times": ["r²SCAN relaxation between two leads, in our DFT code (110 atoms): 21 s on one H100.", "r²SCAN transmission in our DFT code (164 atoms): 126 s on one H100.", "PBEsol transmission in our DFT code (164 atoms): 98 s on one H100.", "LAK transmission in our DFT code (164 atoms): 158 s on one H100."]}